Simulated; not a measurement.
{"formula": "La2PdPt3Zn4", "space_group": "P-4m2", "property": "plasma frequency and Fermi velocity", "method": {"name": "r²SCAN", "program": "The DFT code and BoltzTraP2 26.3.1", "known_error": "In our tests on 28 metals, its plasma frequencies missed the measured ones by 13% in the median and were mostly too high, most of all in the magnets Fe and FeSn, at 1.7 and 2.6 times the measured."}, "notes": ["BoltzTraP2 interpolated the bands from 115 irreducible k-points. The sums over the Fermi surface are at 300 K, without spin–orbit coupling. The plasma frequency is Drude's, unscreened. All electrons are taken to have one mean free path λ, which isn't calculated. Correlations that make electrons heavier are left out."], "values": {"plasma_frequency_eV": 4.17, "rms_fermi_velocity_1e5_m_per_s": 5.51, "resistivity_times_mean_free_path_1e-16_ohm_m2": 16.3, "lowest_plasma_frequency_eV": 3.6, "highest_plasma_frequency_eV": 4.43, "resistivity_times_mean_free_path_along_best_axis_1e-16_ohm_m2": 14.2, "resistivity_times_mean_free_path_along_worst_axis_1e-16_ohm_m2": 23.6}, "structure": {"cell": {"a": 4.236, "c": 10.705}, "sites": [["La", "2g", 0, 0.5, 0.2475], ["Pd", "1a", 0, 0, 0], ["Pt", "1b", 0.5, 0.5, 0], ["Pt", "2g", 0, 0.5, 0.6375], ["Zn", "1c", 0.5, 0.5, 0.5], ["Zn", "1d", 0, 0, 0.5], ["Zn", "2g", 0, 0.5, 0.8723]], "relaxed_in": "r²SCAN", "starting_structure": "a calculated one from the Alexandria database"}, "ground_state": {"method": "r²SCAN", "program": "dft", "energy_above_hull_meV_per_atom": 26, "magnetic_order": "none"}, "notes_on_the_results": {"notes": ["The plasma frequency is 4.43 eV in the ab plane and 3.60 along c, with a root mean square of 4.17. On their own k-mesh, these sums have 0.42 states per eV and atom at the Fermi level.", "The resistivity times λ is 14.2 × 10⁻¹⁶ Ω m² in the ab plane and 23.6 along c, with a harmonic mean of 16.3."]}, "run_times": {"this_property": ["r²SCAN single point with band energies (10 atoms, 256 k-points, bands at 50 k-points): 29 s on 4 vCPUs (AMD EPYC).", "r²SCAN single point with band energies, 2 runs (10 atoms, 256 k-points): 14 s (bands at 115 k-points) and 31 s (bands at 320 k-points) on 16 vCPUs (AMD EPYC).", "BoltzTraP2, band interpolation and Boltzmann transport, 2 runs (10 atoms, 9 bands): 6 s (115 irreducible k-points) and 7 s (50 irreducible k-points) on 4 vCPUs (AMD EPYC).", "Together these used 15 vCPU-minutes."]}}